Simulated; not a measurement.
{"material": "amorphous SiO₂/largely crystalline HfO₂ with an oxide layer of 75% Zr and 25% La", "family": "dipole layers between amorphous silica and largely crystalline hafnia", "design": {"dopant": "La", "codopant": "Zr", "share": 75}, "added_cations_1e14_per_cm2": {"La": 1.81, "Zr": 5.44}, "method": "Learned potentials made this structure. NEP89 quenched the two films, and PET-MAD relaxed them, and then, with every mass set to 25 u, melted the middle of the stack at 5000 K, held it at 3200 K for 4.5 ps, cooled it to 1400 K in 9 ps and then to 100 K, and relaxed it. r²SCAN at 500 eV (PAW, Γ point, dipole correction) then relaxed it for up to 12 steps, towards 0.12 eV/Å. Atoms tagged 0 stayed where the potentials put them, and those tagged 2 moved as one body. The undoped stacks' and crystalline oxides' values were calculated beforehand in the DFT code, with the same PAW files. A threshold shift is the vacuum step of a blank, which is the same stack with a layer of HfO₂, less this stack's.", "check_against_measurements": "This method missed its check: for six elements, differences between mean shifts were 0.32 V off, where 0.25 was allowed and predicting no change gives 0.44. That supports a large change's direction, and not its size. The other quantities are unchecked. No measured shift was compared for Zr.", "limits": "There is no silicon channel, gate metal or fixed charge, and the layer was put at the interface by hand. The potentials have no explicit long-range electrostatics. PET-MAD's energies favour large dipoles more than r²SCAN's do, so it probably exaggerates differences between layers. The slab's free faces can set its gap. The melt's height is fixed by an assumed volume for each oxide, which the added thickness mostly repeats.", "note": "This is one small glass. Its step scatters from glass to glass by 0.6 to 1.2 V, depending on the layer, so only the mean of many is a prediction. A state's shares are as the DFT code divides it among the atoms, and another division would give other shares.", "zero_of_the_shifts": "The blank only adds HfO₂ to HfO₂, which should shift nothing, yet its vacuum step lies 0.26 ± 0.05 V from that of the stack with no layer, for an unknown cause. So the zero of these shifts is unsure by about that much, and those from the blank were mostly more negative than the measured ones. This layer's mean shift is negative from the blank and positive from the stack with no layer, so the calculation doesn't show which way it moves a threshold.", "threshold_shift_of_all_cells_V": {"mean": -0.254, "standard_error": 0.067, "cells": 128, "mean_from_the_stack_with_no_layer": 0.01}, "r2SCAN": {"vacuum_step_hafnia_less_silica_eV": -2.168, "slab_gap_eV": 4.074, "highest_filled_state_shares": {"O": 0.94, "Si": 0.02, "Hf": 0.01, "La": 0.02, "Zr": 0.01}, "lowest_empty_state_shares": {"O": 0.35, "Si": 0.0, "Hf": 0.34, "La": 0.01, "Zr": 0.31}, "threshold_shift_V": 0.524, "largest_force_left_eV_per_angstrom": 0.083, "dopants": {"La": {"effective_coordination_number": 5.26, "oxygen_bond_angstrom": 2.442, "share_of_its_oxygens_on_Si": 0.36, "share_of_its_oxygens_on_Hf": 0.5}, "Zr": {"effective_coordination_number": 4.89, "oxygen_bond_angstrom": 2.065, "share_of_its_oxygens_on_Si": 0.27, "share_of_its_oxygens_on_Hf": 0.69}}, "Si_O_Si_bridges": 42, "oxygens_on_one_Si": 12, "O_O_bonds": 0}, "structure_from_the_learned_potentials": {"cell_angstrom": [10.5, 10.5, 29.0], "elements": "O Si Si O O Si Si O O Si O O Si O O O O O Si O O O O O O O O O Si O O Si O O O Si Si O O O Si O O O Si O O Si O O Si Si Si O Si O O O O Si O O Si Si Si O Si Si O O O O O O Hf O Hf Hf O O O O Hf Hf O Hf O O O O O O Hf Hf O O Hf Hf O O Hf O O Hf Hf O O O O Hf Hf O O Hf O O Hf O O O O O Hf O O Hf O Hf O Hf O O O O Hf O O O Hf O O O O Hf La O O Zr O Zr O O Zr O O Zr Zr O O O O O O La Zr O O", "tags": "01110100000101101000111101010101000000001111011110100011100101011101100111221122212122111222121122112212222111121121112212121211122222121122112111111111111111111111111", "positions_angstrom": [[0.079, 10.281, 7.627], [8.883, 6.478, 12.116], [6.582, 6.369, 10.136], [0.775, 3.932, 9.82], [1.404, 2.57, 7.424], [6.936, 3.506, 9.044], [5.028, 10.358, 6.992], [2.867, 2.865, 5.313], [10.083, 4.404, 7.647], [9.795, 4.608, 6.036], [2.537, 8.238, 8.396], [8.417, 3.428, 9.708], [1.362, 2.436, 5.802], [10.037, 2.773, 11.923], [4.363, 8.604, 10.773], [9.0, 10.304, 5.468], [8.04, 6.224, 10.764], [5.268, 10.115, 8.571], [1.043, 3.939, 8.223], [8.203, 4.44, 5.684], [8.859, 9.476, 9.784], [3.199, 2.555, 10.744], [8.034, 6.204, 13.473], [0.729, 8.958, 10.175], [4.459, 1.349, 6.688], [5.733, 8.359, 13.11], [0.972, 0.906, 5.412], [6.406, 7.839, 9.417], [0.024, 10.211, 5.99], [2.151, 4.838, 11.752], [4.045, 9.175, 6.459], [6.446, 1.369, 11.132], [6.815, 3.069, 7.468], [0.403, 8.743, 5.469], [2.076, 5.134, 7.828], [9.358, 0.05, 8.68], [3.682, 5.298, 8.05], [0.218, 3.483, 5.275], [10.279, 6.094, 5.586], [7.656, 1.917, 5.349], [3.502, 4.126, 11.008], [10.158, 5.479, 11.951], [5.53, 6.354, 11.377], [2.243, 6.084, 17.376], [0.621, 7.326, 6.209], [3.809, 5.064, 9.689], [5.63, 1.631, 12.535], [5.577, 9.193, 9.856], [3.865, 2.392, 14.487], [2.228, 7.192, 5.998], [9.197, 2.324, 10.634], [4.264, 2.882, 6.159], [7.805, 0.562, 6.213], [8.265, 0.832, 7.758], [0.815, 6.036, 16.514], [6.272, 10.31, 10.791], [6.432, 5.07, 9.152], [6.435, 10.212, 6.209], [4.238, 3.925, 7.417], [4.739, 7.618, 12.034], [4.31, 6.599, 7.297], [1.148, 6.495, 10.022], [3.308, 7.849, 7.007], [0.82, 5.184, 10.887], [1.129, 7.808, 9.098], [9.918, 1.282, 9.626], [7.058, 3.302, 5.897], [9.896, 9.256, 11.101], [3.518, 7.208, 13.008], [5.545, 3.432, 5.28], [0.199, 7.421, 7.793], [6.053, 2.438, 9.946], [1.557, 1.973, 13.386], [4.737, 5.574, 17.977], [4.37, 3.779, 22.199], [0.488, 3.782, 23.674], [8.649, 0.335, 18.479], [3.538, 0.141, 18.375], [5.785, 5.534, 21.716], [3.256, 5.529, 21.911], [2.93, 0.278, 23.722], [0.111, 7.522, 16.428], [7.034, 2.028, 23.3], [1.15, 9.372, 16.324], [8.507, 5.529, 21.912], [7.034, 9.028, 23.3], [7.678, 9.105, 17.966], [10.316, 5.362, 17.691], [10.258, 9.385, 17.99], [8.179, 7.278, 23.723], [5.739, 3.782, 23.671], [5.783, 2.032, 21.714], [3.851, 7.406, 17.304], [1.785, 9.027, 23.301], [6.447, 4.031, 15.224], [9.998, 3.814, 20.128], [1.784, 5.528, 23.302], [4.371, 7.279, 22.201], [1.932, 0.448, 19.571], [5.464, 0.119, 15.181], [1.784, 2.028, 23.3], [0.489, 0.282, 23.673], [5.027, 6.978, 15.619], [9.622, 3.779, 22.2], [9.621, 7.281, 22.2], [0.488, 7.284, 23.676], [0.534, 2.033, 21.716], [2.385, 0.569, 16.719], [0.442, 0.131, 15.024], [4.399, 9.13, 14.388], [5.953, 5.517, 19.648], [3.257, 9.028, 21.912], [1.901, 3.779, 19.287], [0.734, 5.508, 19.613], [8.18, 0.278, 23.722], [7.929, 6.202, 16.57], [1.8, 1.998, 15.396], [4.622, 3.805, 20.056], [2.929, 7.276, 23.724], [3.256, 2.031, 21.91], [4.8, 7.348, 20.065], [8.506, 9.03, 21.911], [6.122, 8.929, 19.579], [2.93, 3.778, 23.725], [1.828, 7.123, 19.947], [9.62, 0.28, 22.198], [9.89, 0.344, 20.127], [6.102, 2.12, 19.472], [10.043, 1.85, 17.988], [4.37, 0.28, 22.199], [5.738, 0.283, 23.672], [0.535, 5.534, 21.717], [8.506, 2.03, 21.91], [5.738, 7.282, 23.675], [0.969, 8.911, 19.655], [0.535, 9.032, 21.716], [4.35, 4.081, 12.387], [8.024, 1.764, 14.47], [7.035, 5.528, 23.301], [5.785, 9.032, 21.717], [4.487, 2.038, 18.128], [7.055, 3.889, 19.231], [8.18, 3.778, 23.724], [0.599, 2.103, 19.643], [8.721, 3.371, 16.657], [2.88, 8.417, 15.688], [9.858, 7.307, 19.777], [3.529, 3.903, 18.111], [7.236, 7.051, 19.278], [6.768, 5.977, 15.024], [10.071, 10.429, 12.18], [4.904, 9.08, 17.933], [9.893, 1.479, 13.487], [9.416, 7.998, 11.994], [2.583, 3.525, 16.451], [6.024, 1.908, 14.555], [8.83, 7.469, 17.948], [4.68, 0.164, 20.049], [3.44, 10.28, 13.162], [7.356, 1.724, 17.741], [2.38, 8.851, 18.127], [7.175, 0.308, 19.868], [1.037, 5.446, 15.07], [3.071, 5.178, 14.049], [3.39, 1.7, 12.602], [7.996, 1.558, 11.475], [10.421, 2.712, 15.274]]}, "structure_after_r2SCAN": {"cell_angstrom": [10.5, 10.5, 29.0], "elements": "O Si Si O O Si Si O O Si O O Si O O O O O Si O O O O O O O O O Si O O Si O O O Si Si O O O Si O O O Si O O Si O O Si Si Si O Si O O O O Si O O Si Si Si O Si Si O O O O O O Hf O Hf Hf O O O O Hf Hf O Hf O O O O O O Hf Hf O O Hf Hf O O Hf O O Hf Hf O O O O Hf Hf O O Hf O O Hf O O O O O Hf O O Hf O Hf O Hf O O O O Hf O O O Hf O O O O Hf La O O Zr O Zr O O Zr O O Zr Zr O O O O O O La Zr O O", "tags": "01110100000101101000111101010101000000001111011110100011100101011101100111221122212122111222121122112212222111121121112212121211122222121122112111111111111111111111111", "positions_angstrom": [[0.079, 10.281, 7.627], [9.039, 6.503, 12.0], [6.794, 6.404, 10.014], [0.827, 3.928, 9.817], [1.404, 2.57, 7.424], [7.024, 3.525, 9.012], [5.028, 10.358, 6.992], [2.867, 2.865, 5.313], [10.083, 4.404, 7.647], [9.795, 4.608, 6.036], [2.537, 8.238, 8.396], [8.512, 3.454, 9.653], [1.362, 2.436, 5.802], [10.159, 2.854, 11.831], [4.543, 8.56, 10.719], [9.0, 10.304, 5.468], [8.286, 6.294, 10.586], [5.268, 10.115, 8.571], [1.043, 3.939, 8.223], [8.203, 4.44, 5.684], [8.904, 9.489, 9.805], [3.289, 2.545, 10.589], [8.148, 6.181, 13.308], [0.784, 8.962, 10.154], [4.459, 1.349, 6.688], [6.042, 8.391, 12.964], [0.972, 0.906, 5.412], [6.569, 7.872, 9.308], [0.024, 10.211, 5.99], [2.294, 4.809, 11.696], [4.045, 9.175, 6.459], [6.6, 1.373, 11.073], [6.815, 3.069, 7.468], [0.403, 8.743, 5.469], [2.076, 5.134, 7.828], [9.358, 0.05, 8.68], [3.682, 5.298, 8.05], [0.218, 3.483, 5.275], [10.279, 6.094, 5.586], [7.656, 1.917, 5.349], [3.607, 4.1, 10.898], [10.296, 5.491, 11.947], [5.796, 6.346, 11.293], [2.553, 6.226, 17.149], [0.621, 7.326, 6.209], [3.905, 5.116, 9.659], [5.798, 1.632, 12.471], [5.718, 9.194, 9.796], [4.012, 2.464, 14.308], [2.228, 7.192, 5.998], [9.313, 2.366, 10.561], [4.264, 2.882, 6.159], [7.805, 0.562, 6.213], [8.265, 0.832, 7.758], [1.157, 6.181, 16.226], [6.425, 10.322, 10.714], [6.568, 5.096, 9.075], [6.435, 10.212, 6.209], [4.238, 3.925, 7.417], [5.015, 7.6, 11.957], [4.31, 6.599, 7.297], [1.224, 6.493, 10.016], [3.308, 7.849, 7.007], [0.94, 5.176, 10.879], [1.145, 7.799, 9.087], [9.989, 1.292, 9.569], [7.058, 3.302, 5.897], [9.981, 9.287, 11.088], [3.848, 7.183, 12.972], [5.545, 3.432, 5.28], [0.199, 7.421, 7.793], [6.166, 2.456, 9.926], [1.749, 1.968, 13.184], [5.125, 5.724, 17.643], [4.858, 3.974, 21.819], [0.976, 3.977, 23.294], [9.083, 0.507, 18.113], [3.967, 0.344, 18.0], [6.274, 5.729, 21.336], [3.744, 5.724, 21.531], [3.418, 0.473, 23.342], [0.464, 7.666, 16.121], [7.522, 2.223, 22.92], [1.497, 9.515, 16.035], [8.995, 5.724, 21.531], [7.523, 9.222, 22.92], [8.1, 9.269, 17.625], [10.645, 5.54, 17.397], [10.662, 9.552, 17.672], [8.667, 7.472, 23.343], [6.227, 3.977, 23.291], [6.271, 2.227, 21.334], [4.19, 7.583, 17.164], [2.273, 9.221, 22.921], [6.468, 4.208, 15.104], [10.457, 4.012, 19.758], [2.273, 5.723, 22.922], [4.859, 7.474, 21.82], [2.383, 0.671, 19.212], [5.698, 0.246, 15.085], [2.272, 2.223, 22.919], [0.977, 0.477, 23.293], [5.389, 7.292, 15.499], [10.11, 3.974, 21.819], [10.109, 7.475, 21.82], [0.976, 7.478, 23.296], [1.022, 2.228, 21.336], [2.721, 0.704, 16.402], [0.623, 0.307, 14.889], [4.732, 9.2, 14.254], [6.404, 5.683, 19.262], [3.745, 9.223, 21.531], [2.367, 3.946, 18.994], [1.218, 5.706, 19.238], [8.668, 0.472, 23.342], [8.248, 6.316, 16.336], [1.994, 2.133, 15.17], [5.101, 3.968, 19.686], [3.417, 7.471, 23.344], [3.744, 2.226, 21.53], [5.22, 7.532, 19.647], [8.994, 9.224, 21.531], [6.574, 9.127, 19.195], [3.419, 3.973, 23.345], [2.291, 7.332, 19.61], [10.108, 0.475, 21.818], [10.341, 0.531, 19.753], [6.533, 2.274, 19.097], [10.45, 2.042, 17.63], [4.858, 0.474, 21.818], [6.226, 0.478, 23.292], [1.024, 5.728, 21.337], [8.995, 2.225, 21.53], [6.226, 7.477, 23.295], [1.395, 9.114, 19.313], [1.023, 9.227, 21.335], [4.541, 4.022, 12.206], [8.185, 1.981, 14.366], [7.523, 5.723, 22.921], [6.273, 9.227, 21.336], [4.92, 2.217, 17.72], [7.501, 4.07, 18.798], [8.669, 3.973, 23.344], [1.035, 2.3, 19.268], [8.988, 3.598, 16.395], [3.197, 8.509, 15.482], [10.318, 7.492, 19.436], [3.947, 4.047, 17.769], [7.678, 7.238, 18.987], [6.951, 6.123, 14.879], [10.173, 10.475, 12.136], [5.307, 9.282, 17.61], [10.02, 1.586, 13.372], [9.537, 8.032, 12.003], [2.845, 3.669, 16.214], [6.182, 2.045, 14.458], [9.242, 7.606, 17.633], [5.149, 0.41, 19.666], [3.687, 10.278, 13.026], [7.721, 1.858, 17.4], [2.79, 9.057, 17.837], [7.645, 0.486, 19.529], [1.341, 5.546, 14.805], [3.404, 5.131, 13.929], [3.568, 1.68, 12.425], [8.14, 1.585, 11.426], [10.638, 2.912, 14.989]]}, "run_times": ["melt and quench of 2 cells with the learned potential PET-MAD, 64 runs (167 atoms): 2,457 to 5,868 s each on 4 vCPUs (AMD EPYC, Intel Xeon).", "r²SCAN relaxation, 128 runs (167 atoms): 83 to 925 s each on 16 vCPUs (AMD EPYC, Intel Xeon).", "HSE06 single point, 4 runs (167 atoms): 431 to 597 s each on 16 vCPUs (AMD EPYC)."]}